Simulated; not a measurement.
{"formula": "KCuThS3", "space_group": "Cmcm", "property": "band gap under pressure", "method": {"name": "r²SCAN, from cells of slightly less and more volume with the shape and atoms relaxed, at 0 K", "program": "dft", "known_error": "In our tests of r²SCAN on nine mostly stiff crystals without moments, the gap's dE/d ln V was on average 1.0 eV from the measured one and its dE/dP 7 meV per GPa, though a soft crystal's error per GPa can be many times that."}, "notes": ["The slopes leave out spin–orbit coupling, which can change them.", "The remaining notes are on the crystal's structure and ground state.", "r²SCAN puts Cu's and Ag's filled d levels too high, so such a compound's gap is typically 0.6 to 1.1 eV too narrow, and can close."], "caution": "Some of these results are doubtful; see the notes after them.", "values": {"gap_slope_with_pressure_meV_per_GPa": -20.2, "gap_slope_with_log_volume_eV": 0.61, "least_direct_gap_slope_with_log_volume_eV": 0.43, "hydrostatic_bulk_modulus_GPa": 30.4}, "structure": {"cell": {"a": 4.085, "b": 13.931, "c": 10.594}, "sites": [["K", "4c", 0, 0.256, 0.25], ["Cu", "4c", 0, 0.5314, 0.25], ["Th", "4a", 0, 0, 0], ["S", "4c", 0, 0.936, 0.25], ["S", "8f", 0, 0.3747, 0.5701]], "relaxed_in": "r²SCAN", "starting_structure": "a measured one from the Crystallography Open Database"}, "ground_state": {"method": "r²SCAN", "program": "dft", "energy_above_hull_meV_per_atom": 0, "band_gap_eV": 2.26, "band_gap_with_spin_orbit_eV": 2.24, "magnetic_order": "none"}, "notes_on_the_results": {"notes": ["With 2% less and more volume (steps of 0.02 in ln V), and the shape and atoms relaxed, the pressure changes by +0.63 and −0.58 GPa, which is a bulk modulus of 30.4 GPa. Each 1% of volume changes a by 0.16%, b by 0.71% and c by 0.13%.", "The r²SCAN gap changes by −13 meV when squeezed and by +11 meV when stretched, so dE/d ln V is 0.61 eV and dE/dP is −20.2 meV per GPa.", "The least direct gap changes by −9 meV when squeezed and by +8 meV when stretched, so its dE/d ln V is 0.43 eV and its dE/dP is −14.0 meV per GPa.", "A slope of under 1 eV in the volume is within the method's error, so even its sign is unsure."]}, "run_times": {"this_property": ["r²SCAN relaxation in a fixed cell, 6 runs (12 atoms, 144 k-points): from 10 s (1 step) to 28 s (4 steps) on 16 vCPUs (AMD EPYC), summing to 97 s.", "r²SCAN single point with band energies, 3 runs (12 atoms, 48 k-points): from 12 s (bands at 31 k-points) to 25 s (bands at 54 k-points) on 4 vCPUs (AMD EPYC), summing to 58 s.", "Together these used 30 vCPU-minutes."]}}